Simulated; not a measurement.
{"material": "amorphous SiO₂/largely crystalline HfO₂ with an oxide layer of Al, at 10.9×10¹⁴ cations/cm²", "family": "thinner and thicker dipole layers between amorphous silica and largely crystalline hafnia", "design": {"dopant": "Al", "codopant": null, "share": 50, "cations": 12}, "added_cations_1e14_per_cm2": {"Al": 10.88}, "method": "Learned potentials made this structure. NEP89 quenched the two films, and PET-MAD relaxed them, and then, with every mass set to 25 u, melted the middle of the stack at 5000 K, held it at 3200 K for 4.5 ps, cooled it to 1400 K in 9 ps and then to 100 K, and relaxed it. r²SCAN at 500 eV (PAW, Γ point, dipole correction) then relaxed it for up to 12 steps, towards 0.12 eV/Å. Atoms tagged 0 stayed where the potentials put them, and those tagged 2 moved as one body. The undoped stacks' and crystalline oxides' values were calculated beforehand in the DFT code, with the same PAW files. A threshold shift is the vacuum step of a blank, which is the same stack with a layer of HfO₂, less this stack's. The blank's layer has as many cations as this one. What HSE06 adds to the blank is taken from a blank with eight. No cell was tested for whether bonds still join the silica to the hafnia.", "check_against_measurements": "At this dose the method failed its check. With La, Al and Y, mean shifts from the blank were 0.37 V off, where predicting no shift gives 0.29, though the three came out in the measured order. From the stack with no layer, which wasn't the check's zero, they were 0.20 V off. The measured values were interpolated or scaled from other doses, and the other elements and quantities are unchecked at this one. Measured with Al alone, in other stacks: +40 mV for each 10¹⁴/cm² (Suarez-Segovia et al., IEEE Electron Device Letters), and +0.12 V for 0.56 nm of its oxide (Zheng et al., IEEE Transactions on Electron Devices, 2022).", "limits": "There is no silicon channel, gate metal or fixed charge, and the layer was put at the interface by hand. The potentials have no explicit long-range electrostatics. PET-MAD's energies favour large dipoles more than r²SCAN's do, so it probably exaggerates differences between layers. The slab's free faces can set its gap. The melt's height is fixed by an assumed volume for each oxide, which the added thickness mostly repeats.", "note": "This is one small glass. Its step scatters from glass to glass by 0.6 to 1.2 V, depending on the layer, so only the mean of many is a prediction. A state's shares are as the DFT code divides it among the atoms, and another division would give other shares.", "zero_of_the_shifts": "The blank only adds HfO₂ to HfO₂, which should shift nothing, yet its vacuum step lies 0.41 ± 0.05 V from that of the stack with no layer, for an unknown cause. So the zero of these shifts is unsure by about that much, and those from the blank were mostly more negative than the measured ones.", "threshold_shift_of_all_cells_V": {"mean": 0.295, "standard_error": 0.088, "cells": 125, "mean_from_the_stack_with_no_layer": 0.718}, "r2SCAN": {"vacuum_step_hafnia_less_silica_eV": -0.516, "slab_gap_eV": 4.55, "highest_filled_state_shares": {"O": 0.95, "Si": 0.0, "Hf": 0.05, "Al": 0.0}, "lowest_empty_state_shares": {"O": 0.4, "Si": 0.0, "Hf": 0.6, "Al": 0.0}, "threshold_shift_V": -0.823, "largest_force_left_eV_per_angstrom": 0.101, "dopants": {"Al": {"effective_coordination_number": 4.07, "oxygen_bond_angstrom": 1.78, "share_of_its_oxygens_on_Si": 0.42, "share_of_its_oxygens_on_Hf": 0.39}}, "Si_O_Si_bridges": 42, "oxygens_on_one_Si": 12, "O_O_bonds": 0}, "structure_from_the_learned_potentials": {"cell_angstrom": [10.5, 10.5, 30.0], "elements": "O O O O O O O O O O Si O O Si O Si O Si Si Si O O Si O Si Si O O O O O O O O O Si Si Si Si O O O O Si Si Si Si O O O O O O Si O Si Si Si O Si Si O O O Si O O O O O O O Hf O O Hf O O O Hf Hf O Hf O Hf Hf Hf Hf O Hf O O Hf O O O Hf Hf Hf O O O O O O O O O O O O Hf Hf O Hf Hf O O O Hf O O Hf O O O O O Hf O O O O O O Hf O O Hf O O O O Hf O O Al O O Al O O Al O Al O Al Al Al O Al O Al Al O O O O Al O O Al O O", "tags": "000000101001100110010111001110000001011111110011010100101011101010111111111211222211112211212122112222211112221211221211111121212122122122112222111111111111111111111111111111", "positions_angstrom": [[5.554, 1.892, 6.443], [6.562, 4.452, 5.935], [10.26, 9.547, 7.88], [0.335, 1.472, 8.999], [4.855, 10.169, 7.807], [3.696, 0.195, 5.467], [7.262, 2.661, 11.746], [0.95, 10.071, 5.554], [1.7, 7.716, 14.467], [6.982, 8.707, 7.908], [5.445, 3.518, 6.737], [2.325, 5.881, 12.336], [4.821, 1.376, 11.749], [2.313, 3.588, 6.371], [0.058, 5.784, 8.146], [3.587, 7.217, 9.931], [10.485, 6.344, 13.268], [0.138, 5.9, 6.532], [1.889, 1.726, 8.603], [4.816, 9.342, 15.599], [4.656, 7.613, 8.713], [2.009, 7.193, 9.42], [2.378, 6.306, 13.907], [8.135, 3.767, 9.731], [2.177, 0.62, 5.927], [10.296, 10.442, 9.209], [7.254, 2.003, 16.856], [1.992, 1.351, 12.026], [9.784, 1.843, 11.252], [8.821, 9.131, 5.85], [3.919, 3.954, 6.279], [5.776, 3.847, 8.327], [0.394, 7.495, 6.182], [2.238, 0.575, 7.535], [6.264, 9.827, 5.667], [6.361, 1.444, 12.348], [7.304, 8.705, 6.295], [3.345, 1.914, 11.318], [0.812, 6.064, 9.543], [8.144, 6.145, 12.351], [10.38, 9.032, 15.349], [6.535, 5.822, 10.288], [3.814, 8.098, 11.27], [2.784, 4.88, 11.152], [7.601, 5.665, 6.377], [6.919, 4.729, 9.131], [7.53, 9.787, 10.591], [6.346, 1.686, 13.915], [7.612, 5.646, 8.0], [3.906, 5.659, 10.283], [9.173, 5.46, 5.931], [10.496, 0.229, 13.131], [2.057, 3.175, 7.918], [10.387, 9.056, 6.338], [0.569, 10.093, 10.601], [5.102, 0.3, 6.323], [7.118, 6.912, 11.301], [5.566, 8.991, 8.673], [1.487, 4.714, 10.177], [0.472, 0.802, 11.744], [8.703, 3.057, 11.12], [7.103, 7.134, 5.84], [6.145, 7.321, 12.548], [1.957, 2.213, 5.504], [9.745, 5.749, 12.025], [1.336, 4.87, 6.021], [5.993, 9.673, 10.051], [7.905, 8.199, 10.778], [3.382, 3.498, 11.663], [10.146, 6.447, 10.62], [3.025, 1.642, 9.75], [8.676, 10.436, 9.65], [4.925, 3.646, 18.265], [6.521, 7.371, 19.077], [2.077, 5.06, 14.822], [1.207, 7.175, 23.001], [3.056, 3.764, 18.996], [8.231, 4.39, 20.514], [8.207, 5.81, 24.477], [9.958, 4.51, 24.106], [4.71, 1.926, 23.004], [4.71, 5.807, 24.473], [9.958, 5.488, 20.447], [7.988, 9.855, 20.26], [1.128, 3.096, 18.574], [8.418, 8.27, 19.146], [6.456, 9.759, 24.103], [6.46, 4.514, 24.104], [6.234, 2.059, 19.029], [6.254, 0.5, 20.435], [6.456, 8.286, 22.711], [9.662, 4.248, 18.311], [1.206, 1.924, 23.005], [1.195, 6.813, 20.852], [1.206, 8.615, 24.526], [8.205, 0.557, 24.48], [4.671, 8.313, 19.4], [9.815, 0.537, 20.38], [9.955, 9.761, 24.104], [2.958, 3.036, 22.719], [9.958, 3.036, 22.718], [8.204, 8.616, 24.523], [4.711, 3.366, 24.53], [4.566, 1.703, 20.89], [1.363, 5.107, 17.593], [4.783, 6.919, 20.929], [6.733, 4.585, 18.467], [4.704, 0.557, 24.476], [9.958, 8.286, 22.714], [2.957, 8.287, 22.714], [4.225, 4.945, 16.671], [8.207, 7.174, 22.998], [3.012, 5.354, 20.378], [1.968, 2.857, 16.638], [4.706, 7.175, 22.999], [2.958, 4.51, 24.106], [10.376, 9.287, 19.578], [1.208, 5.806, 24.474], [5.618, 10.1, 18.623], [6.551, 5.715, 20.309], [1.073, 4.283, 20.337], [4.915, 4.518, 20.228], [1.375, 7.953, 19.051], [9.962, 6.785, 18.779], [8.208, 3.367, 24.53], [8.235, 8.907, 17.348], [9.955, 5.758, 22.518], [8.141, 1.778, 20.802], [8.208, 1.924, 23.005], [1.173, 1.402, 20.898], [1.207, 3.364, 24.533], [2.95, 0.508, 22.519], [3.42, 9.979, 16.197], [2.957, 5.759, 22.519], [9.953, 0.508, 22.52], [2.988, 0.571, 20.379], [4.707, 8.615, 24.527], [6.454, 0.509, 22.519], [8.103, 3.031, 18.961], [4.795, 9.63, 20.899], [1.204, 0.556, 24.478], [6.459, 5.758, 22.516], [6.46, 3.037, 22.716], [2.956, 9.762, 24.104], [9.867, 1.825, 18.84], [4.975, 7.9, 16.339], [2.481, 4.522, 16.387], [6.467, 5.806, 15.008], [2.783, 9.296, 19.479], [8.6, 9.124, 15.722], [2.224, 1.23, 18.557], [9.583, 4.164, 11.929], [2.722, 1.212, 16.811], [9.745, 6.286, 15.904], [5.897, 0.96, 17.515], [6.047, 10.391, 15.971], [10.406, 0.264, 14.807], [1.745, 9.116, 15.823], [4.521, 7.965, 12.861], [4.72, 9.254, 13.989], [10.268, 7.347, 14.67], [8.684, 0.349, 15.187], [7.17, 1.204, 15.313], [4.96, 6.259, 15.656], [1.516, 8.1, 17.169], [4.001, 6.664, 14.061], [8.376, 7.996, 14.4], [4.425, 1.905, 17.15], [7.318, 6.737, 13.921], [7.242, 0.104, 11.96], [1.332, 0.451, 15.779], [10.223, 5.659, 17.369], [3.179, 6.797, 19.019], [8.34, 6.94, 20.865]]}, "structure_after_r2SCAN": {"cell_angstrom": [10.5, 10.5, 30.0], "elements": "O O O O O O O O O O Si O O Si O Si O Si Si Si O O Si O Si Si O O O O O O O O O Si Si Si Si O O O O Si Si Si Si O O O O O O Si O Si Si Si O Si Si O O O Si O O O O O O O Hf O O Hf O O O Hf Hf O Hf O Hf Hf Hf Hf O Hf O O Hf O O O Hf Hf Hf O O O O O O O O O O O O Hf Hf O Hf Hf O O O Hf O O Hf O O O O O Hf O O O O O O Hf O O Hf O O O O Hf O O Al O O Al O O Al O Al O Al Al Al O Al O Al Al O O O O Al O O Al O O", "tags": "000000101001100110010111001110000001011111110011010100101011101010111111111211222211112211212122112222211112221211221211111121212122122122112222111111111111111111111111111111", "positions_angstrom": [[5.554, 1.892, 6.443], [6.562, 4.452, 5.935], [10.26, 9.547, 7.88], [0.335, 1.472, 8.999], [4.855, 10.169, 7.807], [3.696, 0.195, 5.467], [7.22, 2.617, 11.84], [0.95, 10.071, 5.554], [1.582, 7.475, 14.602], [6.982, 8.707, 7.908], [5.445, 3.518, 6.737], [2.215, 5.784, 12.349], [4.776, 1.332, 11.801], [2.313, 3.588, 6.371], [0.058, 5.784, 8.146], [3.578, 7.175, 9.929], [10.4, 6.244, 13.282], [0.138, 5.9, 6.532], [1.889, 1.726, 8.603], [4.604, 9.053, 15.669], [4.656, 7.613, 8.713], [1.994, 7.155, 9.427], [2.235, 6.098, 13.957], [8.076, 3.726, 9.776], [2.177, 0.62, 5.927], [10.296, 10.442, 9.209], [7.028, 1.675, 17.008], [1.936, 1.302, 12.058], [9.723, 1.767, 11.268], [8.821, 9.131, 5.85], [3.919, 3.954, 6.279], [5.776, 3.847, 8.327], [0.394, 7.495, 6.182], [2.238, 0.575, 7.535], [6.264, 9.827, 5.667], [6.314, 1.381, 12.419], [7.304, 8.705, 6.295], [3.298, 1.861, 11.356], [0.794, 6.029, 9.557], [8.068, 6.017, 12.359], [10.18, 8.774, 15.348], [6.5, 5.819, 10.27], [3.798, 8.014, 11.291], [2.738, 4.826, 11.156], [7.601, 5.665, 6.377], [6.919, 4.729, 9.131], [7.514, 9.749, 10.629], [6.278, 1.53, 13.998], [7.612, 5.646, 8.0], [3.869, 5.611, 10.296], [9.173, 5.46, 5.931], [10.417, 0.145, 13.164], [2.057, 3.175, 7.918], [10.387, 9.056, 6.338], [0.555, 10.072, 10.604], [5.102, 0.3, 6.323], [7.046, 6.85, 11.362], [5.566, 8.991, 8.673], [1.464, 4.663, 10.151], [0.416, 0.739, 11.788], [8.646, 2.991, 11.161], [7.103, 7.134, 5.84], [6.032, 7.125, 12.611], [1.957, 2.213, 5.504], [9.677, 5.672, 12.022], [1.336, 4.87, 6.021], [5.992, 9.663, 10.049], [7.831, 8.159, 10.894], [3.333, 3.448, 11.679], [10.111, 6.383, 10.632], [2.995, 1.616, 9.776], [8.67, 10.366, 9.672], [4.603, 3.343, 18.352], [6.168, 7.049, 19.174], [1.896, 4.82, 14.823], [0.847, 6.806, 23.097], [2.725, 3.493, 19.041], [7.911, 4.055, 20.562], [7.846, 5.44, 24.573], [9.597, 4.141, 24.202], [4.349, 1.557, 23.1], [4.349, 5.438, 24.569], [9.615, 5.162, 20.552], [7.629, 9.53, 20.301], [0.8, 2.807, 18.596], [8.068, 7.936, 19.22], [6.095, 9.39, 24.199], [6.1, 4.144, 24.2], [5.888, 1.749, 19.121], [5.91, 0.18, 20.524], [6.095, 7.917, 22.807], [9.323, 3.881, 18.262], [0.846, 1.555, 23.101], [0.845, 6.469, 20.937], [0.846, 8.246, 24.622], [7.845, 0.188, 24.576], [4.316, 7.994, 19.52], [9.467, 0.197, 20.476], [9.595, 9.392, 24.2], [2.598, 2.667, 22.816], [9.597, 2.667, 22.814], [7.844, 8.247, 24.619], [4.35, 2.997, 24.626], [4.213, 1.37, 20.982], [1.048, 4.809, 17.611], [4.415, 6.569, 21.017], [6.401, 4.273, 18.545], [4.343, 0.188, 24.572], [9.597, 7.917, 22.81], [2.597, 7.918, 22.81], [3.963, 4.668, 16.71], [7.846, 6.805, 23.095], [2.672, 5.041, 20.458], [1.713, 2.583, 16.672], [4.346, 6.806, 23.095], [2.598, 4.141, 24.202], [10.013, 8.933, 19.693], [0.848, 5.436, 24.57], [5.262, 9.791, 18.699], [6.216, 5.374, 20.392], [0.714, 3.949, 20.366], [4.578, 4.189, 20.31], [1.017, 7.631, 19.137], [9.613, 6.427, 18.837], [7.848, 2.998, 24.626], [8.006, 8.569, 17.403], [9.594, 5.388, 22.614], [7.792, 1.432, 20.89], [7.847, 1.555, 23.102], [0.823, 1.04, 20.997], [0.846, 2.995, 24.63], [2.589, 0.139, 22.615], [3.205, 9.649, 16.301], [2.597, 5.39, 22.616], [9.592, 0.139, 22.617], [2.632, 0.251, 20.467], [4.346, 8.246, 24.623], [6.094, 0.14, 22.616], [7.79, 2.679, 19.006], [4.464, 9.297, 20.998], [0.844, 0.187, 24.574], [6.098, 5.389, 22.612], [6.1, 2.668, 22.813], [2.595, 9.393, 24.2], [9.562, 1.502, 18.951], [4.804, 7.592, 16.347], [2.208, 4.257, 16.416], [6.275, 5.478, 15.008], [2.413, 8.965, 19.613], [8.405, 8.856, 15.794], [1.928, 0.946, 18.62], [9.568, 4.085, 11.933], [2.467, 0.942, 16.88], [9.524, 5.956, 15.908], [5.605, 0.653, 17.608], [5.815, 10.129, 16.045], [10.216, 0.008, 14.832], [1.542, 8.845, 15.92], [4.393, 7.75, 12.916], [4.525, 9.026, 14.056], [10.105, 7.079, 14.765], [8.494, 0.083, 15.261], [6.974, 0.936, 15.431], [4.778, 5.941, 15.691], [1.172, 7.866, 17.265], [3.867, 6.413, 14.085], [8.165, 7.724, 14.486], [4.157, 1.613, 17.192], [7.155, 6.447, 13.975], [7.21, 0.067, 11.989], [1.125, 0.168, 15.84], [9.9, 5.333, 17.411], [2.83, 6.482, 19.096], [7.997, 6.606, 20.946]]}, "run_times": ["melt and quench of 2 cells with the learned potential PET-MAD, 64 runs (174 atoms): 3,056 to 6,190 s each on 4 vCPUs (AMD EPYC).", "r²SCAN relaxation, 128 runs (174 atoms): 103 to 1,002 s each on 16 vCPUs (AMD EPYC, Intel Xeon).", "HSE06 single point, 4 runs (174 atoms): 357 to 930 s each on 16 vCPUs (AMD EPYC, Intel Xeon)."]}